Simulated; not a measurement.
{"title": "H* + H* → H₂(g), with one atom from each of two neighbouring top atoms that aren't dimerised (SiH–H and GeH–H) on H-covered Si(001)-2×1", "sort": "recombinative desorption", "process": "epitaxy on Si from the vapour, or its doping, pretreatment or contamination", "equation": "H* + H* → H₂(g)", "surface": "H-covered Si(001)-2×1: rows of dimers, of which one in eight is opened into two units like those of the dihydride. Each dangling bond bears H. The site is two neighbouring top atoms that aren't dimerised (Si and Ge), which each bear H. Each also has an outer H. In this step one atom leaves each of the two, so that they can dimerise. Both can instead leave one of them, which for H₂ on Si has a far lower barrier, so this needn't be the face's own. In the equation, * marks a group on the surface.", "series": [{"series": "recombinative desorption, as the site changes (reaction: H* + H* → H₂(g); crystal: Si; face: (001)-2×1; cover of the other sites: H; site's atoms: Si and Ge)", "what_changes": "the site", "here": "with one atom from each of two neighbouring top atoms that aren't dimerised (SiH–H and GeH–H)"}, {"series": "recombinative desorption, as the site's atoms change (reaction: H* + H* → H₂(g); crystal: Si; face: (001)-2×1; cover of the other sites: H; site: two neighbouring top atoms that aren't dimerised)", "what_changes": "the site's atoms", "here": "with one atom from each of two neighbouring top atoms that aren't dimerised (SiH–H and GeH–H)"}, {"series": "recombinative desorption, as the reaction changes (crystal: Si; face: (001)-2×1; cover of the other sites: H; site: two neighbouring top atoms that aren't dimerised; site's atoms: Si and Ge)", "what_changes": "the reaction", "here": "H* + H* → H₂(g), with one atom from each of two neighbouring top atoms that aren't dimerised (SiH–H and GeH–H)"}], "method": {"slab": "The slab has 7 atomic layers, and was built at the bulk's r²SCAN+rVV10 lattice constants. Its lowest two layers are held, as is the underside's ending of H. The top's reconstruction and cover were chosen, and weren't tested against others. For this record DFT relaxed all but the 64 held atoms of the slab's 162 (GeSi₁₁₁H₅₀), in a periodic cell of 15.37 by 15.37 Å at 90° (2.36 nm²) that is 25 Å high.", "dft": "Plane-wave PAW DFT in our DFT code, with a cutoff of 510 eV (around which the plane waves fade out), the single k-point (0.25, 0.25), Gaussian smearing of 0.02 eV and a dipole correction. Each gas is one molecule in a box, at the same cutoff. Structures were converged on r²SCAN+rVV10's own forces, to 0.03 eV/Å unless a doubt says otherwise, by our optimiser, in which a learned potential only chooses the next point. Each energy is then a single point with a search for lower electronic states, magnetic ones included. The values in HSE06-D3(BJ), rev-vdW-DF2, RPBE and ωB97M-V are such single points on r²SCAN+rVV10's structures, and not those methods' own minima or saddles. RPBE has no dispersion term, so can put a state that dispersion binds, as it does a large adsorbed molecule, far too high.", "search": "Paths were searched with the potential PET-MAD (PET-MAD-S 1.6, learned from r²SCAN without spin), with D3(BJ) added. From 1 choice of reacting atoms it relaxed 97 poses with the bonds half made, tried to climb from 4 of them to saddles, and drove the bonds from 10 other starts, and found 13 paths, repeats included. One of the lowest paths was then tried in DFT. Each saddle has a negative curvature in DFT, and was followed down on both sides. A lower path, or another reaction altogether, may exist.", "clusters": "A value “on a cluster” is the slab's in ωB97M-V, plus the named method's less ωB97M-V's on H16GeSi8, which is cut from each structure around the reacting atoms, with H on its 12 cut bonds. A gas is its own cluster. Those runs are our DFT code's, all-electron and scalar-relativistic, with the functionals in x2c-TZVPPall with added diffuse functions, and with no counterpoise correction. CCSD(T) is on restricted Hartree–Fock orbitals, with a frozen core and frozen natural orbitals, in x2c-TZVPPall, and MP2 adds the step to x2c-QZVPPall with diffuse functions, without extrapolating. Whatever the cluster leaves out, such as most of a molecule's binding by dispersion, stays the hybrid's. As a test of the cut, the change from r²SCAN+rVV10 to ωB97M-V in the barrier differs by 0.05 eV between cluster and slab, or 2% of that value.", "zero_point_terms": "They are harmonic, from the vibrations of 10 atoms at and around the reacting bonds, with all the others held. Each is for r²SCAN+rVV10's own states, and needn't suit a method whose value is between others."}, "known_errors": ["This sort of step missed our check against measurements. Against 6 measured barriers to the desorption of H₂ from Si, Ge and diamond, and of HCl and HBr from Ge, with zero-point terms added and the lowest of our mechanisms for each, r²SCAN+rVV10 was off by 0.33 eV on average (15% of their mean size), and too high in 4. On the same structures the error was 0.34 eV (15%) in HSE06-D3(BJ), 0.43 eV (19%) in rev-vdW-DF2, 0.49 eV (21%) in RPBE. Of 8 differences over 0.3 eV between those cases, r²SCAN+rVV10 had the right sign in 8, and was off by 0.63 eV (39%) on average. Most of the references rest on desorption peaks with an assumed prefactor, and are uncertain by about 15%. The largest misses, on diamond, are each for one mechanism. ", "In 94 random steps of this kind, a second search with two to four times the tries found a path more than 0.1 eV lower, or one with no barrier, in 6, where barriers averaged 1.0 eV. Six slower ones hadn't ended, and neither search can find a mechanism that wasn't among its routes.", "On our structures, mostly of non-metals, VASP's single points repeated 133 of r²SCAN+rVV10's barriers to 0.008 eV on average (1% of their mean size), and 159 reaction energies to 0.012 eV (1%). A finer k-mesh moved such values by under 0.01 eV on average (under 1%), and by 0.17 eV at most.", "Energies are electronic ones, extrapolated to no smearing, with no zero-point, thermal or entropy terms and no spin–orbit coupling. They hold for this slab and coverage, and the slab's size wasn't varied for this case."], "reacting_bonds": {"site_and_mechanism": "the two groups join and leave", "bonds_to_form": ["H161–H162"], "bonds_to_break": ["Si11–H161", "Ge12–H162"], "pairs_that_the_search_drew_together": ["Si11–Ge12"]}, "outcome": "One saddle was found on the path.", "values": [{"quantity": "barrier", "definition": "The energy of the saddle less that of the surface before the step.", "eV": {"r²SCAN+rVV10": 2.39, "CCSD(T) on a cluster": 2.65, "HSE06-D3(BJ)": 2.37, "rev-vdW-DF2": 2.23, "RPBE": 2.22, "ωB97M-V": 2.62}, "agreement": "The slab's 4 methods with dispersion span 0.39 eV, or 16% of r²SCAN+rVV10's value.", "zero_point_term_to_add_eV": {"r²SCAN+rVV10": -0.08}}, {"quantity": "reverse barrier", "definition": "The energy of the saddle less that of the path's end.", "eV": {"r²SCAN+rVV10": 2.36, "CCSD(T) on a cluster": 2.59, "HSE06-D3(BJ)": 2.34, "rev-vdW-DF2": 2.25, "RPBE": 2.42, "ωB97M-V": 2.5}, "agreement": "The slab's 4 methods with dispersion span 0.25 eV, or 11% of r²SCAN+rVV10's value.", "zero_point_term_to_add_eV": {"r²SCAN+rVV10": 0.01}}, {"quantity": "reaction energy", "definition": "The energy of the products apart less that of the surface before the step. It's negative where the step releases energy. The surface after was relaxed from this path's end, and may not be in its lowest form.", "eV": {"r²SCAN+rVV10": 0.06, "CCSD(T) on a cluster": 0.12, "HSE06-D3(BJ)": 0.09, "rev-vdW-DF2": 0.01, "RPBE": -0.23, "ωB97M-V": 0.17}, "agreement": "The slab's 4 methods with dispersion agree on the sign, and span 0.16 eV. RPBE, without dispersion, has the opposite sign to r²SCAN+rVV10.", "zero_point_term_to_add_eV": {"r²SCAN+rVV10": -0.14}}, {"quantity": "reaction energy before anything leaves", "definition": "The energy of the path's end less that of the surface before the step.", "eV": {"r²SCAN+rVV10": 0.03, "CCSD(T) on a cluster": 0.06, "HSE06-D3(BJ)": 0.03, "rev-vdW-DF2": -0.03, "RPBE": -0.2, "ωB97M-V": 0.11}, "agreement": "The slab's 4 methods with dispersion lie on both sides of zero, and span 0.14 eV.", "zero_point_term_to_add_eV": {"r²SCAN+rVV10": -0.09}}, {"quantity": "desorption energy of what leaves", "definition": "The energy of the products apart less that of the path's end. It includes the surface's relaxation afterwards, and no barrier to it was searched for.", "eV": {"r²SCAN+rVV10": 0.03, "CCSD(T) on a cluster": 0.05, "HSE06-D3(BJ)": 0.06, "rev-vdW-DF2": 0.04, "RPBE": -0.03, "ωB97M-V": 0.05}, "agreement": "The slab's 4 methods with dispersion agree on the sign, and span 0.03 eV.", "zero_point_term_to_add_eV": {"r²SCAN+rVV10": -0.05}}], "rate_constants": {"about": "log₁₀ of rates in s⁻¹ over one saddle at one site, by harmonic transition-state theory. Each takes its method's energies, and r²SCAN+rVV10's quantum vibrations of the atoms that the zero-point terms cover, with those under 50 cm⁻¹ raised to that. The spread is that of the methods with dispersion. It isn't the whole error, since tunnelling, other paths, anharmonic motion and the other atoms' entropy are left out. None is given where a barrier is too low for the theory, or from a molecule that the method binds by under 3kT. They haven't been checked against measurements, and aren't rates of growth or etching.", "tables": [{"of": "From the surface before the step over the saddle.", "rates": [{"celsius": 400, "log10_per_second": {"r²SCAN+rVV10": -4.2, "CCSD(T) on a cluster": -6.1, "HSE06-D3(BJ)": -4.0, "rev-vdW-DF2": -2.9, "RPBE": -2.9, "ωB97M-V": -5.8}, "spread_in_decades": 3.2}, {"celsius": 600, "log10_per_second": {"r²SCAN+rVV10": -0.1, "CCSD(T) on a cluster": -1.6, "HSE06-D3(BJ)": 0.0, "rev-vdW-DF2": 0.9, "RPBE": 0.9, "ωB97M-V": -1.4}, "spread_in_decades": 2.5}, {"celsius": 800, "log10_per_second": {"r²SCAN+rVV10": 2.4, "CCSD(T) on a cluster": 1.2, "HSE06-D3(BJ)": 2.5, "rev-vdW-DF2": 3.2, "RPBE": 3.3, "ωB97M-V": 1.4}, "spread_in_decades": 2.0}, {"celsius": 1000, "log10_per_second": {"r²SCAN+rVV10": 4.2, "CCSD(T) on a cluster": 3.2, "HSE06-D3(BJ)": 4.3, "rev-vdW-DF2": 4.9, "RPBE": 4.9, "ωB97M-V": 3.3}, "spread_in_decades": 1.7}]}]}, "states": {"about": "All of these are r²SCAN+rVV10's, unless a key names another method. An atom's number is its place in the cell, and a bonded neighbour is any atom within about 1.3 times the sum of the covalent radii, which at a saddle can be a mere contact. Energies count from the surface before the step, with any arriving gas far away. An imaginary wavenumber is from DFT's curvature along a direction that the optimiser's model gave, so its size is a lower limit. Stiff vibrations are the harmonic ones above 1300 cm⁻¹, of the atoms around the reacting bonds alone. Bader's charges are left out where their basins were doubtful, and on a slab with covalent bonds between like atoms, where their signs can mislead. Löwdin's are on another scale, and are too positive by the electrons that their orbitals miss, as their mean shows. A slab's gap and edges are those of the whole thin slab at its k-points, surface states and underside included, so they aren't the material's own. Those points omit Γ, so they can overstate even the slab's gap, and serve only to compare states. Where a molecule has no bound empty level, its LUMO is a state of its box. The dipole is the whole cell's, and is positive where its positive end is on top.", "in_order": [{"state": "the surface before the step", "is": "a minimum", "energy_eV": 0.0, "lengths_Å": {"H161–H162": 2.21, "Si11–H161": 1.49, "Ge12–H162": 1.53, "Si11–Ge12": 4.11}, "stiff_vibrations_per_cm": [2073, 2114, 2163, 2200], "bonded_neighbours_Å": {"Si11": "H161 1.49, H145 1.49, Si27 2.35, Si23 2.35", "Ge12": "H162 1.53, H146 1.54, Si24 2.38, Si28 2.38", "H161": "Si11 1.49", "H162": "Ge12 1.53"}, "loewdin_charges_e": {"Si11": 0.27, "Ge12": 0.12, "H161": -0.06, "H162": -0.02, "mean of all atoms": 0.04}, "gap_eV": {"r²SCAN+rVV10": 1.99, "HSE06-D3(BJ)": 2.44}, "band_edges_from_the_vacuum_eV": {"r²SCAN+rVV10": {"highest_filled": -5.38, "lowest_empty": -3.39}, "HSE06-D3(BJ)": {"highest_filled": -5.63, "lowest_empty": -3.18}}, "dipole_e_Å": 0.21}, {"state": "the path's start", "is": "a minimum", "energy_eV": 0.0, "lengths_Å": {"H161–H162": 2.21, "Si11–H161": 1.49, "Ge12–H162": 1.53, "Si11–Ge12": 4.11}}, {"state": "the saddle", "is": "a saddle", "energy_eV": 2.39, "lengths_Å": {"H161–H162": 0.85, "Si11–H161": 1.82, "Ge12–H162": 2.33, "Si11–Ge12": 3.22}, "angles_deg": {"Si11–H161–H162": 76, "Ge12–H162–H161": 179}, "imaginary_wavenumber_per_cm": 807, "stiff_vibrations_per_cm": [1310, 1952, 2061, 2756], "bonded_neighbours_Å": {"Si11": "H145 1.51, H162 1.80, H161 1.82, Si23 2.33, Si27 2.33", "Ge12": "H146 1.56, Si28 2.39, Si24 2.39", "H161": "H162 0.85, Si11 1.82", "H162": "H161 0.85, Si11 1.80"}, "loewdin_charges_e": {"Si11": 0.43, "Ge12": -0.27, "H161": 0.08, "H162": 0.13, "mean of all atoms": 0.04}, "gap_eV": {"r²SCAN+rVV10": 1.61, "HSE06-D3(BJ)": 2.03}, "dipole_e_Å": 0.33}, {"state": "the path's end", "is": "a minimum", "energy_eV": 0.03, "lengths_Å": {"H161–H162": 0.74, "Si11–H161": 3.85, "Ge12–H162": 3.57, "Si11–Ge12": 2.45}, "stiff_vibrations_per_cm": [2065, 2162, 4403], "bonded_neighbours_Å": {"Si11": "H145 1.49, Si27 2.35, Si23 2.35, Ge12 2.45", "Ge12": "H146 1.54, Si28 2.39, Si24 2.39, Si11 2.45", "H161": "H162 0.74", "H162": "H161 0.74"}, "loewdin_charges_e": {"Si11": 0.18, "Ge12": 0.03, "H161": 0.04, "H162": 0.03, "mean of all atoms": 0.04}, "gap_eV": {"r²SCAN+rVV10": 1.98, "HSE06-D3(BJ)": 2.44}, "dipole_e_Å": 0.22}, {"state": "the surface after the step", "is": "a minimum", "lengths_Å": {"Si11–Ge12": 2.45}, "stiff_vibrations_per_cm": [2064, 2160], "bonded_neighbours_Å": {"Si11": "H145 1.49, Si27 2.35, Si23 2.35, Ge12 2.45", "Ge12": "H146 1.54, Si24 2.39, Si28 2.39, Si11 2.45"}, "loewdin_charges_e": {"Si11": 0.18, "Ge12": 0.03, "mean of all atoms": 0.04}, "gap_eV": {"r²SCAN+rVV10": 1.98, "HSE06-D3(BJ)": 2.44}, "band_edges_from_the_vacuum_eV": {"r²SCAN+rVV10": {"highest_filled": -5.37, "lowest_empty": -3.39}, "HSE06-D3(BJ)": {"highest_filled": -5.62, "lowest_empty": -3.18}}, "dipole_e_Å": 0.21}, {"state": "the leaving gas", "is": "a molecule of H₂", "lengths_Å": {"H161–H162": 0.74}, "stiff_vibrations_per_cm": [4431], "bonded_neighbours_Å": {"H161": "H162 0.74", "H162": "H161 0.74"}, "loewdin_charges_e": {"H161": 0.04, "H162": 0.04, "mean of all atoms": 0.04}, "homo_lumo_gap_eV": {"r²SCAN+rVV10": 10.91, "HSE06-D3(BJ)": 11.49}}]}, "structures": {"about": "Positions in Å of the reacting groups and the atoms that hold them, with the vacuum along +z. The slab is periodic in its plane, so two bonded atoms may be printed a cell apart. The minima and saddles are r²SCAN+rVV10's.", "the path's start": "Si11 7.55 7.69 15.10; Ge12 11.66 7.69 15.13; Si23 7.75 5.76 13.78; Si24 11.47 5.74 13.77; Si27 7.75 9.62 13.78; Si28 11.47 9.64 13.77; H145 6.16 7.69 15.66; H146 13.08 7.69 15.73; H161 8.48 7.69 16.26; H162 10.69 7.69 16.32", "the saddle": "Si11 7.61 7.69 14.91; Ge12 10.82 7.69 15.16; Si23 7.79 5.69 13.73; Si24 11.45 5.81 13.81; Si27 7.79 9.68 13.73; Si28 11.45 9.56 13.81; H145 6.26 7.69 15.60; H146 11.86 7.69 16.32; H161 8.03 7.65 16.68; H162 8.78 7.67 16.28", "the path's end": "Si11 8.37 7.69 15.00; Ge12 10.82 7.69 15.02; Si23 7.79 5.76 13.77; Si24 11.43 5.74 13.77; Si27 7.80 9.61 13.77; Si28 11.43 9.63 13.76; H145 7.82 7.70 16.38; H146 11.38 7.70 16.45; H161 9.25 5.72 18.19; H162 9.93 5.79 17.92"}, "run_times": ["relaxations with the learned potential PET-MAD and D3(BJ) (162 atoms): 46 s on 8 vCPUs (AMD EPYC).", "search for the step's paths with the learned potential PET-MAD and D3(BJ) (162 atoms): 828 s on 16 vCPUs (Intel Xeon).", "r²SCAN+rVV10 relaxation in our DFT code, with the learned potential PET-MAD choosing the steps, 2 runs (160 to 162 atoms): 70 to 81 s each on 16 vCPUs (AMD EPYC, Intel Xeon).", "r²SCAN+rVV10 single point in our DFT code, with a search for lower electronic states, 6 runs (160 to 162 atoms): 84 to 255 s each on 16 vCPUs (AMD EPYC, Intel Xeon).", "r²SCAN+rVV10 search for saddles and their ends in our DFT code, with the learned potential PET-MAD choosing the steps (162 atoms): 1,072 s on 16 vCPUs (AMD EPYC).", "r²SCAN+rVV10 relaxation of a molecule in our DFT code, with the learned potential PET-MAD choosing the steps (2 atoms): 17 s on 8 vCPUs (Intel Xeon).", "r²SCAN+rVV10 single point of a molecule in our DFT code, with a search for lower electronic states (2 atoms): 27 s on 8 vCPUs (Intel Xeon).", "rev-vdW-DF2 single point of a molecule in our DFT code, with a search for lower electronic states (2 atoms): 8 s on 8 vCPUs (AMD EPYC).", "RPBE single point of a molecule in our DFT code, with a search for lower electronic states (2 atoms): 5 s on 8 vCPUs (AMD EPYC).", "HSE06-D3(BJ) single point of a molecule in our DFT code, with a search for lower electronic states (2 atoms): 8 s on 8 vCPUs (AMD EPYC).", "ωB97M-V single point of a molecule in our DFT code, with a search for lower electronic states (2 atoms): 28 s on 8 vCPUs (AMD EPYC).", "rev-vdW-DF2 single point in our DFT code, with a search for lower electronic states (162 atoms): 73 s on 16 vCPUs (AMD EPYC).", "RPBE single point in our DFT code, with a search for lower electronic states (162 atoms): 51 s on 16 vCPUs (AMD EPYC).", "HSE06-D3(BJ) single point in our DFT code, with a search for lower electronic states (162 atoms): 20 s on one H200.", "ωB97M-V single point in our DFT code, with a search for lower electronic states (162 atoms): 57 s on one H200.", "rev-vdW-DF2 single points on 3 structures in our DFT code, with a search for lower electronic states (162 atoms): 186 s on 16 vCPUs (AMD EPYC).", "RPBE single points on 3 structures in our DFT code, with a search for lower electronic states (162 atoms): 161 s on 16 vCPUs (AMD EPYC).", "HSE06-D3(BJ) single points on 3 structures in our DFT code, with a search for lower electronic states (162 atoms): 67 s on one H200.", "ωB97M-V single points on 3 structures in our DFT code, with a search for lower electronic states (162 atoms): 188 s on one H200.", "r²SCAN+rVV10 force constants by finite differences in our DFT code, 4 runs (160 to 162 atoms): 626 to 837 s each on 16 vCPUs (AMD EPYC).", "r²SCAN+rVV10 force constants by finite differences in our DFT code (2 atoms): 17 s on 8 vCPUs (AMD EPYC).", "single points of a molecule or a capped cluster in HSE06-D3(BJ), ωB97M-V, r²SCAN+rVV10, in a triple-zeta basis, in our DFT code, 5 runs (2 to 25 atoms): 6 to 51 s each on 8 vCPUs (AMD EPYC).", "CCSD(T) of a molecule or a capped cluster in a triple-zeta basis, with MP2 in a quadruple-zeta one, in our DFT code, 4 runs (23 to 25 atoms): 120 to 201 s each on 32 vCPUs (AMD EPYC, Intel Xeon).", "CCSD(T) of a molecule or a capped cluster in a triple-zeta basis, with MP2 in a quadruple-zeta one, in our DFT code (2 atoms): 6 s on 8 vCPUs (AMD EPYC)."]}